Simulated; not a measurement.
{"formula": "Mn2PtCu", "space_group": "I-4m2", "property": "relaxed structure and formation energy", "method": {"name": "r²SCAN", "program": "dft", "known_error": "On magnetic metals in our tests, it missed measured formation enthalpies by 0.08 eV per atom and volumes by 2% on average. Its competing phases and elements may have used any of our builds. Put on one zero, their energies agreed within 0.13 meV per atom in nine of ten, but about one magnetic run in fifty ended in another state."}, "notes": ["A learned potential took the relaxation's first steps, and DFT finished it. No distortion of lower symmetry was looked for, except any that an order of spins or orbitals brings, so the crystal may be unstable against one.", "The values with spin–orbit coupling rest on a further run, with no atom moved and the spins started along c. All the others leave it out.", "The hull is built from a list of measured and predicted phases of these elements, in the same method. Most of those were relaxed by a learned potential and then loosely by DFT, which in a few left the potential's cell as it was.", "In our tests the cohesive energies of 22 transition metals missed by 0.4 eV per atom on average, and a compound carries its elements' errors in proportion.", "The states at the Fermi level are averaged over about 0.1 eV.", "A label such as Mn1 counts that element's sites, in the structure's order.", "The formation energy is relative to antiferromagnetic δ-Mn (lower in r²SCAN than its usual form), fcc Pt and fcc Cu.", "Our list of phases has no other structure of this formula, so none was compared.", "r²SCAN can give a metal moments that are too large, or that the real one lacks, and can choose the wrong order.", "r²SCAN's large moments on Mn made several metals' volumes over 5% too large in our tests."], "values": {"formation_energy_eV_per_atom": -0.451, "energy_above_hull_meV_per_atom": 0, "cohesive_energy_eV_per_atom": 4.46, "band_gap_eV": 0.0, "states_at_fermi_level_per_eV_per_atom": 0.39, "unenhanced_sommerfeld_coefficient_mJ_per_K2_per_mol_of_atoms": 0.93, "density_g_per_cm3": 11.09, "volume_Å3_per_atom": 13.79, "magnetic_order": "ferrimagnetic", "kind_of_order_is_decided_in_this_method": true, "net_moment_μB_per_formula_unit": 0.01, "formation_energy_with_spin_orbit_eV_per_atom": -0.442, "band_gap_with_spin_orbit_eV": 0.0, "states_at_fermi_level_with_spin_orbit_per_eV_per_atom": 0.38, "dimensions_of_bonding": 3, "is_polar": false, "nearest_neighbours_Å": {"Mn–Cu": 2.65, "Mn–Pt": 2.65}, "neighbours": {"Mn1": "4 Pt at 2.65 Å, 4 Mn at 2.71 Å and 4 Cu at 2.71 Å [cuboctahedron]", "Mn2": "4 Cu at 2.65 Å, 4 Mn at 2.71 Å and 4 Pt at 2.71 Å [cuboctahedron]", "Pt": "8 Mn (4 at 2.65 and 4 at 2.71 Å) and 4 Cu at 2.71 Å [cuboctahedron]", "Cu": "8 Mn (4 at 2.65 and 4 at 2.71 Å) and 4 Pt at 2.71 Å [cuboctahedron]"}, "shortest_distances_of_other_pairs_Å": {"Pt–Pt": 3.75, "Cu–Cu": 3.75}, "lowest_mixture_of_other_formulas": [{"formula": "Mn3Pt", "space_group": "I4/mmm", "share_of_atoms": 0.5, "formation_energy_eV_per_atom": -0.479, "structure_is_by_analogy": true}, {"formula": "MnPt", "space_group": "P4/mmm", "share_of_atoms": 0.25, "formation_energy_eV_per_atom": -0.76, "structure_is_from": "the Materials Project"}, {"formula": "Cu", "share_of_atoms": 0.25}], "energy_above_that_mixture_meV_per_atom": -21}, "structure": {"cell": {"a": 3.754, "c": 7.829}, "sites": [["Mn", "2a", 0, 0, 0], ["Mn", "2c", 0, 0.5, 0.25], ["Pt", "2b", 0, 0, 0.5], ["Cu", "2d", 0, 0.5, 0.75]], "relaxed_in": "r²SCAN", "before_relaxation": {"source": "a calculated one from the Alexandria database", "space_group": "I-4m2", "cell": {"a": 3.757, "c": 7.721}, "sites": [["Mn", "2a", 0, 0, 0], ["Mn", "2c", 0, 0.5, 0.25], ["Pt", "2b", 0, 0, 0.5], ["Cu", "2d", 0, 0.5, 0.75]]}}, "notes_on_the_results": {"notes": ["The relaxed crystal is itself among the listed phases, one from Alexandria.", "Its opposed Mn moments are equal, as in an antiferromagnet, and it counts as ferrimagnetic only because no symmetry relates their sites."]}, "run_times": {"relaxation_and_ground_state": ["The learned potential PET-OMat, first guess at the structure, which DFT may not use (4 atoms): 13 s on 4 vCPUs (AMD EPYC).", "r²SCAN single point, 8 runs (spin-polarised): from 8 s (4 atoms, 147 k-points) to 32 s (8 atoms, 300 k-points, light settings) on 4 vCPUs (AMD EPYC), summing to 2.6 min.", "r²SCAN single point, 3 runs (16 atoms, 150 k-points, spin-polarised, light settings): 16 to 19 s each on 16 vCPUs (AMD EPYC), summing to 51 s.", "r²SCAN relaxation, 2 runs (4 atoms, 800 k-points, spin-polarised): 27 s (6 steps) and 33 s (7 steps) on 4 vCPUs (AMD EPYC).", "r²SCAN relaxation, 3 runs (spin-polarised, 5 steps): from 21 s (8 atoms, 384 k-points) to 27 s (4 atoms, 3,888 k-points) on 16 vCPUs (AMD EPYC), summing to 72 s.", "r²SCAN single point with band energies (4 atoms, 3,888 k-points, bands at 336 k-points, spin-polarised): 19 s on 16 vCPUs (AMD EPYC).", "r²SCAN single point with density of states (4 atoms, 15×15×15 k-mesh, spin-polarised): 15 s on 16 vCPUs (AMD EPYC).", "r²SCAN+SOC single point with density of states (4 atoms, 15×15×15 k-mesh): 39 s on 16 vCPUs (AMD EPYC).", "Together these used 68 vCPU-minutes."]}}